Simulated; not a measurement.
{"formula": "GeP2", "space_group": "Pbam", "property": "doping limits", "method": {"name": "r²SCAN+rVV10 supercells of the charged native defects, at one k-point, corrected for their size, and set against HSE06's band edges", "program": "VASP 6.6.1, with our DFT code for the band edges and the permittivity, and pydefect 0.10.1 for the correction", "known_error": "Where two crystals' limits differed by 0.75 eV or more, the one with the lower value had reached the higher measured carrier density in 26 of 26 p-type pairs, mostly against three oxides, and 36 of 47 n-type ones, and in wide gaps the limits can be too hopeful by 0.7 eV or more."}, "notes": ["A limit is the Fermi level at which the first of these native defects costs nothing, and says nothing of whether a dopant dissolves or is shallow.", "The remaining notes are on the crystal's structure and ground state.", "The gap in r²SCAN+rVV10 is typically 20 to 30% too narrow, by our tests."], "caution": "The crystal's structure or ground state is in some doubt; see the notes after the results.", "structure": {"cell": {"a": 10.056, "b": 14.477, "c": 3.504}, "sites": [["Ge", "4g", 0.0849, 0.1429, 0], ["Ge", "4h", 0.1978, 0.7686, 0.5], ["P", "4g", 0.1561, 0.2957, 0], ["P", "4g", 0.2242, 0.5486, 0], ["P", "4h", 0.0542, 0.8959, 0.5], ["P", "4h", 0.1123, 0.6121, 0.5]], "relaxed_in": "r²SCAN+rVV10", "starting_structure": "a guess, made by putting other elements into another crystal's structure, and relaxing or resizing it with learned potentials"}, "values": {"host_band_gap_eV": 1.64, "p_type_limit_above_valence_band_eV": 0.42, "n_type_limit_below_conduction_band_eV": 0.34, "growth_for_these_limits": "the only one that competing phases leave"}, "ground_state": {"method": "r²SCAN+rVV10", "program": "our DFT code", "energy_above_hull_meV_per_atom": 3, "magnetic_order": "none"}, "notes_on_the_results": {"notes": ["The limits are from vacancies of Ge and P; interstitial Ge and P; the antisites Ge on P and P on Ge. Of the sites of P, only three were calculated. Net charges are in brackets, with any spin. The elements' usual charges are no guide here, so each is taken with its electrons paired at growing charges of both signs, up to one that is too great for it, and beyond 4 only as far as its ions' full charges lead. Unpaired electrons are tried where one of those states has a level for them. A listed state needn't be the defect's stable one anywhere in the gap, and at a high charge may include carriers that the host traps beside it. A defect that rebuilds its bonds in a way that wasn't calculated may cost less, which would make a limit too hopeful. The supercell has 72 atoms, and its images lie 10.1 Å apart. There, at one mean-value k-point, away from Γ, VASP relaxed 144 defect structures with PBEsol, and then, with r²SCAN+rVV10, each defect's best at each charge that it held. A relaxation stops, often at its first step in the second functional, once it is predicted to gain under 4 meV more in the first or 8 meV in the second, and that gain is counted. One that runs out of steps may have up to 50 meV left. The size correction (after Kumagai and Oba) uses a static permittivity of 9.5 to 12.1 by axis.", "Aligned by the mean electrostatic potential, HSE06's valence-band top lies 0.23 eV below r²SCAN+rVV10's, and its conduction-band bottom 0.20 eV above r²SCAN+rVV10's, whose gap is 1.21 eV with the supercell's settings. The chemical potentials are bounded by the crystal's competing phases, calculated in our DFT code with r²SCAN+rVV10 at 0 K. Any lower form of its own formula is ignored. These energies put the crystal 3 meV per atom above its competing phases of other formulas, which is within the functional's error, so it is taken as level with them, which narrows the chemical potentials' range or fixes them.", "p-type limit: 0.42 eV, counted from the valence-band top into the gap. With the Fermi level there, P on Ge (+) costs nothing. This is with chemical potentials, counted from the elements at 0 K, of −0.04 eV for Ge and 0.00 eV for P, in equilibrium with elemental P and solid GeP from the Materials Project.", "In that growth, with the Fermi level at the valence-band top, the formation energies, in the order in which the donors would pin it, are −0.42 eV for P on Ge (+), 0.12 eV for interstitial Ge (2+), 1.27 eV for interstitial P (3+), 1.06 eV for interstitial P (2+, spin 1/2), 1.00 eV for Ge on P (+), 1.07 eV for interstitial P (+), 1.33 eV for interstitial Ge (+, spin 1/2), 1.51 eV for the P vacancy (+), 3.22 eV for the Ge vacancy (2+) and 3.49 eV for the Ge vacancy (+, spin 1/2). Where a defect costs more at a greater charge, by these energies it never takes that charge with the Fermi level in the gap. For the P vacancy (3+) there is only a rough estimate from PBEsol, by which it would pin the Fermi level later. P on Ge (+) has 4 P at 2.18 to 2.26 Å, where Ge had 4 P at 2.31 to 2.36 Å.", "n-type limit: 0.34 eV, counted from the conduction-band bottom into the gap. With the Fermi level there, Ge on P (−) costs nothing. This is in the same growth.", "In that growth, with the Fermi level at the conduction-band bottom, the formation energies, in the order in which the acceptors would pin it, are −0.34 eV for Ge on P (−), 0.79 eV for the Ge vacancy (2−), 0.45 eV for P on Ge (−), 1.46 eV for P on Ge (3−), 0.98 eV for the P vacancy (2−, spin 1/2), 1.74 eV for the P vacancy (3−), 2.84 eV for the Ge vacancy (4−), 1.49 eV for interstitial Ge (2−), 0.85 eV for the Ge vacancy (−, spin 1/2), 1.04 eV for the P vacancy (−), 1.05 eV for interstitial P (−) and 1.79 eV for interstitial Ge (−, spin 1/2). Where a defect costs more at a greater charge, by these energies it never takes that charge with the Fermi level in the gap. For interstitial P (3−) there is only a rough estimate from PBEsol, by which it would pin the Fermi level later. Ge on P (−) has 2 P at 2.47 Å and 1 Ge at 2.57 Å, where P had 2 P at 2.28 Å and 1 Ge at 2.42 Å, and lies 0.4 Å off the site.", "The Ge vacancy (4+), the Ge vacancy (3+), interstitial Ge (4+), interstitial Ge (3+), Ge on P (3+), Ge on P (2+), P on Ge (3+) and P on Ge (2+) are left out, since each doesn't hold that charge here, and takes electrons from the valence band or from distant atoms. The Ge vacancy (3−), interstitial Ge (4−), interstitial Ge (3−), Ge on P (3−), Ge on P (2−), P on Ge (5−), P on Ge (2−) and P on Ge (4−) are left out, since each doesn't hold that charge here, and gives electrons to the conduction band or to distant atoms. Whether a defect holds a charge was tested only in PBEsol or r²SCAN, so a state that is left out might be held with the Fermi level between r²SCAN's band edge and HSE06's. A hole or an electron in a wide orbital that is made of a band's own states is taken to move with that band's edge from r²SCAN to HSE06. The formation energies above include that change, which is 0.20 eV for interstitial Ge (+, spin 1/2), 0.47 eV for Ge on P (+) and 0.39 eV for the P vacancy (3−).", "The remaining notes are on the crystal's structure and ground state.", "Learned potentials relaxed some other structures of this formula and put them higher, and DFT didn't calculate them, so one may still be lower."]}, "run_times": {"this_property": ["Our DFT code, r²SCAN single point (24 atoms, 20 k-points): 12 s on 4 vCPUs (AMD EPYC).", "Our DFT code, r²SCAN single point (24 atoms, 84 k-points): 12 s on 16 vCPUs (AMD EPYC).", "Our DFT code, r²SCAN single point with band energies, 2 runs (24 atoms, 20 k-points): 8 s (bands at 14 k-points) and 15 s (bands at 43 k-points) on 16 vCPUs (AMD EPYC).", "Our DFT code, r²SCAN single point with band energies, 2 runs (24 atoms, 20 k-points): 14 s (bands at 7 k-points) and 17 s (bands at 12 k-points) on 4 vCPUs (AMD EPYC).", "Our DFT code, HSE06 single point with band energies (24 atoms, 32 k-points, bands at 3 k-points): 3.4 min on 32 vCPUs (Intel Xeon).", "Our DFT code, r²SCAN single point with band energies (24 atoms, 32 k-points, bands at 4 k-points): 28 s on 4 vCPUs (Intel Xeon).", "Our DFT code, r²SCAN DFPT Γ-point phonons, permittivity and Born charges with their ground state (24 atoms, 60 k-points, further k-points of its own for the field's response): 7.1 min on 16 vCPUs (Intel Xeon).", "pydefect, finite-size charge corrections, 166 runs: 2 to 4 s each on 4 vCPUs (AMD EPYC), summing to 6.7 min.", "Its runs, timed or not, include those on the perfect crystal, and any on an element, but not those behind its hull of competing phases."]}}